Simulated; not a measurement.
{"formula": "Ba3Al2N4", "space_group": "C2/c", "property": "Bader charges", "method": {"name": "r²SCAN, with Bader's analysis of the density", "program": "our DFT code", "known_error": "In our tests on over 100 crystals, our DFT code's and VASP's mean charges of an element differed by 0.01 e in the median, and by about 0.3 e at most, in perchlorates, where our DFT code's match a calculation with all the electrons."}, "notes": ["A Bader charge is not an oxidation state: in a salt it's usually smaller, and in an alloy it also counts how the atoms share the space.", "Our own script averages the atoms' charges, and gives any maximum of the density on a bond between two like atoms of a non-metal or metalloid to those atoms.", "The remaining notes are on the crystal's structure and ground state.", "The gap in r²SCAN is typically 20 to 30% too narrow, by our tests."], "structure": {"cell": {"a": 11.889, "b": 8.981, "c": 5.905, "beta": 93.47}, "sites": [["Ba", "4e", 0, 0.1008, 0.25], ["Ba", "8f", 0.1243, 0.3623, 0.5727], ["Al", "8f", 0.2138, 0.1181, 0.9361], ["N", "8f", 0.1353, 0.2978, 0.0195], ["N", "8f", 0.187, 0.0514, 0.6289]], "relaxed_in": "r²SCAN", "starting_structure": "a calculated one from the Alexandria database"}, "values": {"mean_charges_e": {"Ba": 1.34, "Al": 2.43, "N": -2.22}, "mean_basin_volumes_Å3": {"Ba": 24.3, "Al": 4.1, "N": 19.1}}, "ground_state": {"method": "r²SCAN", "program": "our DFT code", "energy_above_hull_meV_per_atom": 91, "magnetic_order": "none"}, "notes_on_the_results": {"notes": ["The remaining notes are on the crystal's structure and ground state.", "The crystal lies 91 meV per atom above another structure of this formula, one from the Materials Project in space group Pnna."]}, "run_times": {"this_property": ["Our DFT code, r²SCAN single point with Bader charges (18 atoms, 147 k-points): 13 s on 16 vCPUs (AMD EPYC)."]}}